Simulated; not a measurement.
{"formula": "Na4NiRuO6", "space_group": "C2", "property": "altermagnetism and spin splitting", "method": {"name": "r²SCAN+U (U = 2.4 eV on Ni)", "program": "dft", "known_error": "Its classing of a given order agreed with a second analysis for all 137 antiferromagnets in our tests, so it is as sure as the calculated order and structure."}, "notes": ["In the calculated order, spins are opposed in all of the Ni–Ru pairs at 3.06 Å and in none at 3.08 Å. The real crystal's pattern can be another.", "The remaining notes are on the crystal's structure and ground state.", "r²SCAN+U can choose the wrong magnetic order, or give one to a crystal that really has none."], "caution": "The crystal's structure or ground state is in some doubt; see the notes after the results.", "values": {"is_altermagnet": false, "largest_spin_moment_within_a_sphere_μB": 1.46}, "structure": {"cell": {"a": 5.37, "b": 9.128, "c": 5.62, "beta": 109.63}, "sites": [["Na", "2a", 0, 0, 0], ["Na", "2a", 0, 0.3165, 0], ["Na", "2a", 0, 0.6645, 0], ["Na", "2b", 0, 0.1571, 0.5], ["Ni", "2b", 0, 0.8203, 0.5], ["Ru", "2b", 0, 0.4856, 0.5], ["O", "4c", 0.1977, 0.6563, 0.7046], ["O", "4c", 0.2436, 0.4711, 0.3053], ["O", "4c", 0.238, 0.3452, 0.7177]], "relaxed_in": "r²SCAN+U (U = 2.4 eV on Ni)", "starting_structure": "a calculated one from the Open Quantum Materials Database"}, "ground_state": {"method": "r²SCAN+U", "program": "dft", "energy_above_hull_meV_per_atom": 25, "magnetic_order": "antiferromagnetic"}, "notes_on_the_results": {"notes": ["It isn't an altermagnet, since a translation takes one spin's atoms to the other's, which makes the two spins' bands the same at every k-point. None of the orders that were searched is one.", "The remaining notes are on the crystal's structure and ground state.", "The crystal has moments on Ru, which has no U, and in our tests on such compounds the gap in r²SCAN+U was typically a third of HSE06's.", "The ground state leaves out spin–orbit coupling, which is strong on Ru, and can change or remove the moments, and with them the order and any gap."]}}